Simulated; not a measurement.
{"formula": "SrMgCo(PO4)2", "space_group": "P-1", "property": "magnetic ground state among collinear orders", "method": {"name": "r²SCAN+U (U = 2.3 eV on Co)", "program": "dft", "known_error": "On oxides and halides with a U in our tests, it told rightly whether a magnet has a net moment or is an antiferromagnet in 158 of 184, missed measured ordered moments by 0.3 μB on average, and gave an order to 10 of 11 that really have none. Its competing phases and elements may have used one too. Put on one zero, their energies agreed within 0.13 meV per atom in nine of ten, but about one magnetic run in fifty ended in another state."}, "notes": ["The moments are spins alone, and a site's is that within a sphere whose radius is about 0.4 of its atom's shortest bond.", "A label such as O1 counts that element's sites, in the structure's order.", "In our tests on oxides, the gap in r²SCAN with a U missed measured ones by 0.5 eV on average, and was about as often too wide as too narrow."], "caution": "Some of these results are doubtful; see the notes after them.", "structure": {"cell": {"a": 5.5, "b": 6.748, "c": 9.223, "alpha": 110.5, "beta": 101.31, "gamma": 97.89}, "sites": [["Sr", "2i", 0.241, 0.199, 0.4428], ["Mg", "2i", 0.496, 0.4036, 0.1549], ["Co", "2i", 0.1348, 0.8503, 0.0568], ["P", "2i", 0.1101, 0.574, 0.2617], ["P", "2i", 0.3449, 0.0259, 0.8017], ["O", "2i", 0.1226, 0.4108, 0.0965], ["O", "2i", 0.1205, 0.9493, 0.8628], ["O", "2i", 0.1462, 0.4807, 0.7023], ["O", "2i", 0.1549, 0.8033, 0.2635], ["O", "2i", 0.2499, -0.0001, 0.6292], ["O", "2i", 0.3379, 0.5481, 0.3763], ["O", "2i", 0.4544, 0.1159, 0.1874], ["O", "2i", 0.4877, 0.2625, 0.9181]], "relaxed_in": "r²SCAN+U (U = 2.3 eV on Co)", "starting_structure": "a calculated one from the Materials Project"}, "values": {"magnetic_order": "antiferromagnetic", "kind_of_order_is_decided_in_this_method": true, "net_moment_μB_per_formula_unit": 0.0, "site_moments_μB": {"Co": [2.57, -2.57], "O1": [0.03, -0.03], "O2": [0.05, -0.05], "O4": [0.03, -0.03]}, "list_of_orders": [{"order": "the ground state's order (spins opposed in none of the Co–Co pairs at 3.01 Å, all at 4.43 Å, all at 4.71 Å and all at 7.77 Å)", "energy_meV_per_magnetic_atom": -1.0}, {"order": "spins opposed in none of the Co–Co pairs at 3.01 Å, all at 4.43 Å, all at 4.71 Å and none at 7.77 Å", "energy_meV_per_magnetic_atom": -1.0}, {"order": "spins opposed in none of the Co–Co pairs at 3.01 Å, none at 4.43 Å, all at 4.71 Å and none at 7.77 Å", "energy_meV_per_magnetic_atom": -0.9}, {"order": "spins opposed in none of the Co–Co pairs at 3.01 Å, none at 4.43 Å, all at 4.71 Å and all at 7.77 Å", "energy_meV_per_magnetic_atom": -0.9}, {"order": "parallel spins", "energy_meV_per_magnetic_atom": 0}, {"order": "spins opposed in all of the Co–Co pairs at 3.01 Å, all at 4.43 Å, none at 4.71 Å and all at 7.77 Å", "energy_meV_per_magnetic_atom": 0.6}]}, "ground_state": {"method": "r²SCAN+U", "program": "dft", "energy_above_hull_meV_per_atom": 9}, "notes_on_the_results": {"notes": ["By their coarse meshes of k-points, the list's energies can be several meV off.", "Spins are parallel out to 3.01 Å, and opposed in all of the Co–Co pairs at 4.43 Å and in all at 4.71 Å. The spins form alternating (110) layers, 3.6 Å apart.", "This is the lowest state found from 17 collinear starts. The list's distances and energies, per Co, are from rougher runs with fewer k-points, on the structure relaxed from parallel spins. With the full k-points, and relaxed only where that promised a gain, this state lies 1.0 meV per Co below parallel spins. Relaxing this order promised next to no gain, so its structure is the one to which the parallel start relaxed. The list leaves out further states, from −0.1 up.", "The electrons with a U may settle in several states, and this is the lowest that a search found in this cell."]}}